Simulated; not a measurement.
{"fragment": "SiH2I", "formula": "SiH2I", "covered_by": "Cl*, 6 in the cell, or 5.7 a nm²", "face": "δ-Ni₂Si(100)", "about": "Part of a network of reactions for the thermal atomic layer deposition of Ni2Si on itself. The slab was cut from the crystal at rev-vdW-DF2's lattice (a = 5.016, b = 3.715, c = 7.040 Å), and is 6.9 Å thick, with its lowest 44% of atoms held and Ni outermost. In rev-vdW-DF2 it had the lowest surface energy, by only 1 to 3%, of 57 endings of 9 low-index faces that aren't polar, each in its smallest cell, at chemical potentials midway between those of the film's equilibria with its two neighbouring solids. In rev-vdW-DF2's tests of this slab with Cl, CO and an adatom, a finer k-mesh than the energies' moved an energy of adsorption by up to 0.007 eV (0.5%), a wider cell (where the site was the same) by 0.009 eV (0.7%), and more held layers by 0.07 eV (5.0%), where the percentages are of those energies' mean size. The film is taken to be this form of the crystal, though it may grow in another, or be amorphous.", "method": "Plane-wave PAW DFT in our DFT code. rev-vdW-DF2 made the structures and vibrations, from starts that learned potentials proposed, and r²SCAN+rVV10, optB88-vdW and RPBE are single points on those structures. optB88-vdW is close kin to rev-vdW-DF2, so their agreement shows little. RPBE has no dispersion, so it binds large fragments too weakly, to the slab and to each other. A star marks what is adsorbed. Energies are electronic, with no zero-point energy unless they say so. PET-MAD ran with D3 dispersion. The slab is Ni48Si24, with its lowest 32 atoms held, in a cell of 1.05 nm² by 22.5 Å, with a dipole correction. Its k-mesh is 2×2 shifted for structures and 3×3 for energies, which are extrapolated from a Gaussian smearing of 0.2 eV. Each energy had a search for lower electronic states. rev-vdW-DF2's also tested for a magnet, and the other methods have spin only where it found one. In a bond or a structure the slab's atoms are marked (s) and the layer's (l), and z is from the slab's highest atom under the layer alone. Atoms count as bonded within 1.22 times the sum of their covalent radii plus 0.1 Å, and hollows of different stacking aren't told apart. Wavenumbers are with the slab held still, so by the reduced mass the stretch of a bond to one of its atoms is too low, by up to about half where that atom is much the lighter. The layer is held still too, so the stretch of a heavy atom's bond to one of its light atoms can be several times too low. The layer's copies are spectators, and whatever the equation names is added to them. Every structure has that same count, which stay whole on the slab but are arranged anew, and its energy is taken against the layer alone, as its own search arranged it, which needn't be the lowest way. What is added can squeeze the spectators into the rest of a small cell, which can cost more than on a wide face at this coverage. Only a metal atom that is added, bare or in a complex, may bond to spectators, and not if one of its ligands is their like. Any other bond to one counts as another species, and so as another step. Whether such a layer would form, or last at a process's temperature, isn't tested here.", "the_layer_alone_in_rev-vdW-DF2": {"copies_by_their_bonds": {"Cl to 2 Ni": 4, "Cl to 1 Ni and 1 Si": 2}}, "known_errors": ["Against 9 binding energies of H, O and small molecules on Ru, Rh and Ir, derived from measurements, the mean absolute error was 0.33 eV (29% of the mean size) in rev-vdW-DF2, 0.49 (43%) in r²SCAN+rVV10, 0.33 (29%) in optB88-vdW and 0.29 (25%) in RPBE. In rev-vdW-DF2, all of them were too strong. RPBE's error is mostly that of NH₃ and two alkanes, which it binds too weakly or not at all. In rev-vdW-DF2, 7 differences between them of over 0.2 eV (0.61 on average) were 25% off, and 100% had the right sign. So rev-vdW-DF2 missed our pass mark (0.2 eV and 25%, with differences under 50% off and 85% right in sign). Trends between faces are barely tested. No measured case had a halogen, a precursor or a large ligand, or was on Mo or a compound.", "That check is of clean faces. Among spectators only two values were checked, water's binding among O on Ru and CO's barrier to burning among O on Rh (with 0.44 of a layer, against the measured 0.5), and the mean absolute error was 0.18 eV (20% of the mean size) in rev-vdW-DF2, 0.33 (37%) in r²SCAN+rVV10, 0.18 (21%) in optB88-vdW and 0.27 (30%) in RPBE. These are too few for a pass.", "A lower arrangement may exist. A fragment that is no step's reactant has seldom had such a start.", "Of 161 random states and tops on covered faces, a search twice as long from another seed found one lower by over 0.1 eV for 29 (18%), by 1.12 eV at most, and only a higher one for 25. It found one for 1 of the 2 that had none.", "In 14 random cases with no spin in the narrower cells, VASP's r²SCAN+rVV10 gave the saddles' heights over their two ends within 0.008 eV of this program's on average (1.0% of their mean size), and 0.04 eV at worst."], "search": "The learned potential PET-MAD relaxed 64 starts, and then 32 changes to the lowest. Some were set aside, as it bonded to a spectator (10 starts); a spectator rose out of contact with the slab (3 starts); it broke up (2 starts). Another learned potential relaxed the lowest again. DFT relaxed 5 of the proposed structures.", "reaction": "SiH4(g) + HI(g) → SiH2I* + 1.5 H2(g)", "its_energy_eV": {"covered": {"rev-vdW-DF2": -2.46, "r²SCAN+rVV10": -2.72, "optB88-vdW": -2.43, "RPBE": -1.3, "range": "1.42 eV, 64% of their mean size (0.29 eV without RPBE)", "signs": "agree"}, "clean": {"rev-vdW-DF2": -2.98, "r²SCAN+rVV10": -3.35, "optB88-vdW": -2.78, "RPBE": -2.1}}, "rise_from_the_clean_face_eV": {"rev-vdW-DF2": 0.52, "r²SCAN+rVV10": 0.63, "optB88-vdW": 0.35, "RPBE": 0.8, "range": "0.45 eV, 78% of their mean size (0.28 eV without RPBE)", "signs": "agree"}, "in_rev-vdW-DF2": {"bonded": "Si to 2 Ni; I to 1 Ni", "bonded_on_the_clean_face": "Si to 3 Ni; H to 1 Ni; I to 1 Ni", "bonds_to_the_slab_Å": {"Si1–Ni(s)": [2.29, 2.41], "I4–Ni(s)": [2.52]}, "own_bonds_Å": {"Si1–H2": 1.49, "Si1–H3": 1.49, "Si1–I4": 2.64}, "bader_charge_e": 0.28, "bader_charges_e": {"Si1": 1.75, "H2": -0.61, "H3": -0.61, "I4": -0.25}, "work_function_eV": {"the_layer_alone": 5.86, "with_it": 5.5}, "wavenumbers_cm-1": "35 44 117 141 244 278 476 586 652 874 2156 2184", "to_the_nearest_spectators_Å": ["H3–Cl(l) 2.76", "H2–Cl(l) 2.77", "Si1–Cl(l) 3.50"], "structure_Å": "Si1 0.00 0.00 1.46; H2 1.22 -0.50 2.15; H3 -0.57 1.19 2.15; I4 -1.71 -1.80 2.38; Ni(s) 0.40 0.42 -0.76; Ni(s) -1.28 -1.36 -0.06; Cl(l) -2.88 2.56 1.49; Cl(l) 2.71 -2.73 1.49; Cl(l) 2.41 2.54 1.43"}, "doubts": ["Some of these results are doubtful; see the notes after them."], "notes_on_the_results": {"doubts": ["SiH2I* on the clean face has a pose 0.11 eV lower in rev-vdW-DF2 that counts as broken, though its Si–I distance is only 3.35 Å, so its energy depends on where a bond is taken to end.", "In rev-vdW-DF2 1 of 6 starts of SiH2I* on the clean face didn't stay as they were. The lowest of those became SiH2* + I*, 0.11 eV below the given state, which may be short-lived."]}, "run_times": ["a search for a fragment's layers with the learned potential PET-MAD (86 atoms): 2,637 s on 16 vCPUs (AMD EPYC).", "anneals by molecular dynamics, and relaxations with a learned potential, and not DFT (78 atoms): 63 s on one shared H100.", "relaxations with a learned potential, and not DFT, 2 runs (78 to 82 atoms): 1 s each on one shared H100.", "rev-vdW-DF2 relaxation of a slab in our DFT code, 9 runs (78 to 82 atoms): 54 to 172 s each on 16 vCPUs (AMD EPYC, Intel Xeon).", "rev-vdW-DF2 single point on a slab in our DFT code, with a search for lower electronic states, 3 runs (78 to 82 atoms): 32 to 381 s each on 16 vCPUs (AMD EPYC, Intel Xeon).", "a search for a fragment's poses with the learned potential PET-MAD (76 atoms): 509 s on 16 vCPUs (Intel Xeon).", "a search for a fragment's poses among spectators with the learned potential PET-MAD (82 atoms): 306 s on 16 vCPUs (Intel Xeon).", "r²SCAN+rVV10 single point on a slab in our DFT code, with a search for lower electronic states, 2 runs (78 to 82 atoms): 183 to 268 s each on 16 vCPUs (AMD EPYC, Intel Xeon).", "optB88-vdW single point on a slab in our DFT code, with a search for lower electronic states, 2 runs (78 to 82 atoms): 41 to 89 s each on 16 vCPUs (AMD EPYC, Intel Xeon).", "RPBE single point on a slab in our DFT code, with a search for lower electronic states, 2 runs (78 to 82 atoms): 31 to 54 s each on 16 vCPUs (AMD EPYC).", "rev-vdW-DF2 force constants of an adsorbate by finite differences in our DFT code (82 atoms): 442 s on 16 vCPUs (Intel Xeon)."]}